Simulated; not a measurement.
{"formula": "V2O3", "space_group": "P-1", "property": "lattice thermal conductivity", "of": {"temperature_K": 600}, "method": {"name": "the phonons' Boltzmann equation with three-phonon, four-phonon and isotope scattering but none by spins, and wave-like tunnelling between branches, on forces from r²SCAN+U", "program": "The DFT code, phono3py 4.13 and FourPhonon 1.3, with our own scripts for the force constants", "known_error": "In our test of r²SCAN near 300 K on 44 crystals that are bonded in three dimensions, it lay typically 13% above single crystals' measured values and 50% above polycrystals', and one in ten was off by a factor of 2. None of those was a metal or a magnet, or held hydrogen."}, "notes": ["The conductivity is a mean over directions, for the perfect lattice as it is at 0 K, whether or not that survives to this temperature.", "The force constants were fitted to the forces in 70 randomly displaced supercells, with Born charges found by perturbation theory with PBEsol+U, on the crystal as relaxed in that, with a U of 2.4 eV on V.", "The forces are those of the antiferromagnetic state that was calculated, at 0 K. Heat that the spins carry is left out, and so is their scattering of phonons. That scattering would lower the lattice's part, above all where the spins are disordered. In our test at 300 K, MnF₂, MnO and MnTe, and NiO and Fe₂O₃ with a U, came out at 0.7 to 1.4 times their measured conductivities, but Cr₂O₃ at 3.4 times.", "The strongest bonds set the cubic forces' share, which says little of a loosely held atom.", "The carriers' medians are weighted by the heat that each mode carries, and that of the free path needn't be the product of the other two. These medians follow whichever modes still carry the heat, so more scattering can raise them.", "Branches are counted from the lowest at each wavevector.", "The phonons' mesh has 945 wavevectors, and a listed mode's share of the heat is that of all its equivalent wavevectors together. The modes nearest Γ also stand for the longer waves that the mesh misses, so their shares, and those of the lowest frequencies, depend on the mesh.", "Tunnelling between branches is in the conductivity, and is left out of the shares of the heat and of the medians.", "An element's sites are numbered in the order in which the structure lists them.", "The heat capacity and the diffusivity too are the vibrations' alone.", "Wavevectors q are in the reciprocal axes of the conventional cell.", "The remaining notes are on the crystal's structure and ground state.", "In our tests on oxides, the gap in r²SCAN with a U missed measured ones by 0.5 eV on average, and was about as often too wide as too narrow.", "r²SCAN+U can choose the wrong magnetic order, or give one to a crystal that really has none.", "With a U, an order of the d orbitals can distort a crystal far more than it really does."], "caution": "The crystal's structure or ground state is in some doubt; see the notes after the results.", "structure": {"cell": {"a": 2.959, "b": 5.776, "c": 6.533, "alpha": 105.51, "beta": 91.7, "gamma": 103.98}, "sites": [["V", "2i", 0.1267, 0.28, 0.3242], ["V", "2i", 0.3516, 0.6992, 0.1725], ["O", "2i", 0.1562, 0.3152, 0.0345], ["O", "2i", 0.221, 0.4163, 0.641], ["O", "2i", 0.4702, 0.951, 0.7099]], "relaxed_in": "r²SCAN+U (U = 1 eV on V)", "starting_structure": "a calculated one from the Open Quantum Materials Database"}, "values": {"conductivity_W_per_m_K": 6.9, "conductivity_by_axis_W_per_m_K": {"a": 8.3, "b": 6.6, "c": 5.9}, "principal_conductivities_W_per_m_K": [5.7, 6.5, 8.4], "isotopically_pure_conductivity_W_per_m_K": 6.9, "conductivity_in_100_nm_grains_W_per_m_K": 5.4, "conductivity_by_axis_within_one_100_nm_grain_W_per_m_K": {"a": 6.9, "b": 4.9, "c": 4.6}, "frequency_below_which_heat_is_carried_in_100_nm_grains_cm-1": {"50%": 125, "90%": 336}, "percent_of_heat_by_the_lowest_three_branches_in_100_nm_grains": 64, "lattice_thermal_diffusivity_mm2_per_s": 1.9, "isochoric_heat_capacity_MJ_per_m3_K": 3.68, "heat_carriers": {"median_free_path_nm": 15, "median_speed_km_per_s": 3.9, "median_lifetime_ps": 3.5, "percent_of_heat_capacity_that_carries_half_the_heat": 1.2}, "frequency_below_which_heat_is_carried_cm-1": {"50%": 101, "90%": 292}, "percent_of_heat_by_frequency_cm-1": {"0 to 50": 18, "50 to 100": 32, "100 to 150": 18, "150 to 200": 11, "200 to 250": 8, "250 to 300": 4, "300 to 350": 2, "350 to 400": 1, "400 to 450": 1, "450 to 500": 1, "over 500": 4}, "percent_of_heat_by_branch": {"1": 24, "2": 27, "3": 21, "4": 4, "5": 3, "6": 3, "7 to 30": 19}, "modes_that_carry_the_most_heat": [{"branch": 1, "at": "q = (0, 1/9, 0)", "equivalent_wavevectors": 2, "frequency_cm-1": 22, "speed_km_per_s": 3.2, "lifetime_ps": 100, "percent_of_heat": 2.3}, {"branch": 1, "at": "q = (0, 0, 1/7)", "equivalent_wavevectors": 2, "frequency_cm-1": 30, "speed_km_per_s": 4.8, "lifetime_ps": 39, "percent_of_heat": 2.2}, {"branch": 3, "at": "q = (0, 0, 1/7)", "equivalent_wavevectors": 2, "frequency_cm-1": 61, "speed_km_per_s": 7.9, "lifetime_ps": 13, "percent_of_heat": 2.0}, {"branch": 3, "at": "q = (0, 1/9, 0)", "equivalent_wavevectors": 2, "frequency_cm-1": 58, "speed_km_per_s": 8.3, "lifetime_ps": 12, "percent_of_heat": 1.8}, {"branch": 3, "at": "q = (1/15, 0, 0)", "equivalent_wavevectors": 2, "frequency_cm-1": 60, "speed_km_per_s": 7.7, "lifetime_ps": 11, "percent_of_heat": 1.7}, {"branch": 3, "at": "q = (0, 1/9, −1/7)", "equivalent_wavevectors": 2, "frequency_cm-1": 65, "speed_km_per_s": 7.5, "lifetime_ps": 12, "percent_of_heat": 1.6}, {"branch": 2, "at": "q = (1/15, −1/9, 0)", "equivalent_wavevectors": 2, "frequency_cm-1": 41, "speed_km_per_s": 4.6, "lifetime_ps": 29, "percent_of_heat": 1.5}, {"branch": 2, "at": "q = (1/15, 0, 0)", "equivalent_wavevectors": 2, "frequency_cm-1": 33, "speed_km_per_s": 4.3, "lifetime_ps": 30, "percent_of_heat": 1.4}], "heat_capacity_weighted_anharmonic_linewidth_percent_of_frequency": 2.9, "cubic_forces_at_classical_thermal_displacements_percent_of_harmonic": 22, "four_phonon_percent_of_heat_carrying_phonons_scattering": 7, "tunnelling_percent_of_conductivity": 8}, "ground_state": {"method": "r²SCAN+U", "program": "dft", "energy_above_hull_meV_per_atom": 29, "magnetic_order": "antiferromagnetic"}, "notes_on_the_results": {"notes": ["The direction of the lowest principal value lies 15° from c.", "The conductivity would be 7% higher without four-phonon scattering, and 1% lower in the relaxation-time approximation.", "Our own correction for the longest sound waves, which phono3py's mesh samples poorly, gives 11% of the conductivity.", "The grains' walls are taken to scatter every phonon. The conductivity in grains includes 0.57 W/(m K) of tunnelling, which was calculated again with the walls' scattering added to the modes' widths. The values by axis within one grain include tunnelling.", "Tunnelling isn't calculated again for the mean values without four-phonon scattering and with one isotope of each element, but is held at 0.57 W/(m K).", "By the fitted force constants, the lowest optical mode at Γ is 132 cm⁻¹, moving the atoms mostly along a, with 87% of its kinetic energy on V (85% on V1) and 13% on O (10% on O3); and the lowest mode of the waves that double the cell, at q = (0, 1/2, 0), is 74 cm⁻¹, moving the atoms mostly along c, with 76% of its kinetic energy on V (39% on V2 and 37% on V1) and 24% on O (11% on O1 and 11% on O2). A mode can be low because its atoms are heavy, so these shares needn't show which atom is held most loosely.", "A separate calculation of its harmonic spectrum, by frozen waves, found no imaginary mode at its own wavevectors.", "The remaining notes are on the crystal's structure and ground state.", "The crystal's relaxation began in space group C2/m with 10 atoms in the primitive cell, and didn't keep that symmetry.", "The crystal lies 29 meV per atom above another structure of this formula, a measured one (COD 1532125) in space group C2/c.", "Against the structure on which the magnetic orders were first compared, the lowest one's relaxation strains the crystal by up to 2.9% and shifts atoms by up to 0.06 Å."]}, "run_times": {"this_property": ["Drawing of randomly displaced supercells: 2 s on 4 vCPUs (Intel Xeon).", "r²SCAN+U single point, 74 runs (spin-polarised): from 31 s (60 atoms, 9 k-points) to 4.0 min (100 atoms, 16 k-points) on 16 vCPUs, summing to 2.1 h.", "PBEsol+U single point, 4 runs (20 atoms, spin-polarised): from 10 s to 22 s (both of those: 48 k-points) on 4 vCPUs (Intel Xeon), summing to 59 s.", "PBEsol+U single point (20 atoms, 210 k-points, spin-polarised): 36 s on 16 vCPUs (Intel Xeon).", "PBEsol+U search for the lowest filling of the orbitals, 2 runs (20 atoms, 12 k-points, spin-polarised, light settings): 9 to 60 s each on 4 vCPUs (Intel Xeon).", "PBEsol+U relaxation (20 atoms, 48 k-points, spin-polarised, 10 steps): 22 s on 16 vCPUs (Intel Xeon).", "PBEsol+U single point with band energies, 3 runs (20 atoms, 210 k-points, spin-polarised): from 17 s (bands at 15 k-points) to 34 s (bands at 186 k-points) on 16 vCPUs (Intel Xeon), summing to 77 s.", "PBEsol+U DFPT permittivity and Born charges with their ground state (20 atoms, 120 k-points, further k-points of its own for the field's response, spin-polarised): 53 s on 16 vCPUs (AMD EPYC).", "phono3py and FourPhonon, phonon Boltzmann transport with three-phonon scattering and randomly sampled four-phonon processes, after a fit of force constants to given forces (10 atoms, 945 three-phonon q-points): 8.7 min on 16 vCPUs (Intel Xeon).", "Together these used 36 vCPU-hours."]}}